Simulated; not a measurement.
{"formula": "Si3H", "space_group": "R-3m", "property": "spin–orbit splittings at the band edges", "method": {"name": "r²SCAN with spin–orbit coupling", "program": "dft", "known_error": "In our tests on 11 semiconductors with no atom heavier than tellurium, r²SCAN's split-off energies were typically 5% under the measured ones (in Carrier and Wei, arXiv:cond-mat/0403409), while its gaps are usually too narrow, and its spin splittings have had only one test against measurement (Sakano et al., arXiv:1205.3005)."}, "notes": ["The bands, and so the gap, were made self-consistent with spin–orbit coupling, with no atom moved.", "The crystal has an inversion, which with time reversal keeps every level twofold, so no band's spins are split.", "Coordinates of k are in the reciprocal axes of the conventional cell."], "caution": "The crystal's structure or ground state is in some doubt; see the notes after the results.", "values": {"r²SCAN_gap_without_the_coupling_eV": 1.06, "r²SCAN_gap_with_the_coupling_eV": 1.04, "valence_top_at": "Γ", "conduction_bottom_at": "zone-boundary point k = (0, 0.5, 1)", "valence_spin_splitting_meV": 0, "valence_spin_splitting_coefficient_α_eV_Å": 0, "conduction_spin_splitting_meV": 0, "conduction_spin_splitting_coefficient_α_eV_Å": 0}, "structure": {"cell": {"a": 3.84, "c": 33.631}, "sites": [["Si", "6c", 0, 0, 0.0844], ["Si", "6c", 0, 0, 0.1548], ["Si", "6c", 0, 0, 0.2716], ["H", "6c", 0, 0, 0.3159]], "relaxed_in": "r²SCAN+rVV10", "starting_structure": "a calculated one from the Materials Project"}, "ground_state": {"method": "r²SCAN+rVV10", "program": "dft", "energy_above_hull_meV_per_atom": 37, "magnetic_order": "none"}, "notes_on_the_results": {"notes": ["Without the coupling, neither edge is a threefold level that lies clear of the other bands, so no split-off energy is given.", "The remaining notes are on the crystal's structure and ground state.", "At its size, the gap in r²SCAN+rVV10 is typically 20 to 40% too narrow, by our tests, and can be under half the real one."]}, "run_times": {"this_property": ["r²SCAN single point, 2 runs (8 atoms): 4 s (338 k-points) and 5 s (100 k-points) on 4 vCPUs.", "r²SCAN single point with band energies, 2 runs (8 atoms, 100 k-points): 5 s (bands at 8 k-points) and 7 s (bands at 60 k-points) on 4 vCPUs (Intel Xeon).", "r²SCAN+SOC single point with band energies (8 atoms, 100 k-points, with a search for the band edges over many further k-points): 7 s on 16 vCPUs (Intel Xeon).", "Together these used 3.3 vCPU-minutes."]}}